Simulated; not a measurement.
{"formula": "PbCuCmSe3", "space_group": "Cmcm", "property": "refractive index and optical absorption", "method": {"name": "r²SCAN+rVV10 by independent particles, moved to HSE06's gap, without excitons, local fields, phonons or spin–orbit coupling", "program": "dft", "known_error": "We have no test on magnets, and in our tests on 54 other crystals with direct gaps over 1.2 eV, it missed the refractive index measured below the gap by 3% on average."}, "notes": ["In a magnet one shift for all transitions is crude, and those within an ion's own shell, which colour many such crystals, are missing. If p, d or f levels of Pb and Cm form a band edge, spin–orbit coupling mixes them, which can brighten a weak or forbidden transition, though not one that parity forbids, and can shrink the spread between polarisations. r²SCAN+rVV10 misplaces the f levels of Cm, so the transitions from or to them are unreliable.", "The onsets share the error of HSE06's gap. We have no test on such magnets, and in our tests on four magnetic dioxides of actinides HSE06 missed the measured gap by 0.3 eV on average.", "The remaining notes are on the crystal's structure and ground state.", "Nearly all the compounds of Cm from which the hull is built are copies of like elements' compounds, so a missing competing phase is likelier than usual.", "The gap in r²SCAN+rVV10 is typically 20 to 30% too narrow, by our tests.", "With spin–orbit coupling a gap in r²SCAN+rVV10 is usually too narrow, so it needn't be nearer the real one than the gap without.", "r²SCAN+rVV10 can choose the wrong magnetic order, or give one to a crystal that really has none."], "caution": "Some of these results are doubtful; see the notes after them.", "structure": {"cell": {"a": 4.073, "b": 13.451, "c": 10.742}, "sites": [["Pb", "4c", 0, 0.2426, 0.25], ["Cu", "4c", 0, 0.5308, 0.25], ["Cm", "4a", 0, 0, 0], ["Se", "4c", 0, 0.9212, 0.25], ["Se", "8f", 0, 0.3573, 0.5709]], "relaxed_in": "r²SCAN+rVV10", "starting_structure": "a guess, made by putting other elements into another crystal's structure, with its cell estimated from like compounds, by learned potentials and a fit to DFT's volumes"}, "values": {"refractive_index_at_long_wavelengths": 3.12, "electronic_permittivity": 9.73, "refractive_index_at_589_nm": 3.66, "refractive_index_at_589_nm_by_polarisation": {"along a": 3.86, "along b": 3.57, "along c": 3.52}, "birefringence_at_long_wavelengths": 0.201, "birefringence_at_589_nm": 0.343, "abbe_number": null, "onset_of_direct_absorption_at_1_per_μm_eV": 2.2, "onset_above_band_gap_eV": 0.15, "onset_of_direct_absorption_at_10_per_μm_eV": 2.56, "direct_absorption_at_589_nm_per_μm": 0.05, "efficiency_of_an_ideal_solar_cell_0.5_μm_thick_by_direct_absorption_percent": 17.1}, "ground_state": {"method": "r²SCAN+rVV10", "program": "dft", "energy_above_hull_meV_per_atom": 13, "magnetic_order": "antiferromagnetic"}, "notes_on_the_results": {"notes": ["Every transition is moved up by 0.50 eV, which makes the least direct gap 2.08 eV, as in HSE06. The band gap in HSE06 is 2.05 eV, and without phonons nothing is absorbed between the two.", "The transition across r²SCAN+rVV10's least direct gap is weak: its Kane energy 2|p|²/m is 0.02 eV, as a mean over polarisations (0.02 along a, 0.03 along b and 0.01 along c). That is summed over the 2 transitions within about 0.03 eV of the lowest. The first transition at that point whose mean Kane energy is 1 eV or more lies 0.91 eV higher.", "Some polarisation reaches 1 per μm at 2.18 eV, and at 2.29 eV all of them do, a spread of 0.11 eV. By axis, it is first reached at 2.18 eV along a, 2.28 eV along b and 2.29 eV along c.", "Up to 9 eV, the mean ε₂, smoothed by 0.1 eV, has a peak of 15 at 3.9 eV.", "Light of 589 nm lies above the direct gap, so the index there is the real part of a complex one, which we haven't tested and which can change fast with the wavelength. The mean index rises by 0.5898 from 656 to 486 nm, for an Abbe number of 4.5, which doesn't count, since the crystal absorbs at or near those wavelengths.", "Sunlight (AM1.5G) offers 13.5 mA/cm² above the band gap of 2.05 eV, of which a film 500 nm thick on a mirror, with no reflection at its front, absorbs 10.7. With only the radiative loss of a perfect absorber with that gap, a film's efficiency would be 17.1%.", "Spin–orbit coupling, which is left out, narrows the band gap by an estimated 0.41 eV, and may move the onsets by as much. The absorption at 589 nm could then be much stronger. A solar cell's efficiency could be far from this one.", "The remaining notes are on the crystal's structure and ground state.", "The ground state's band edges weren't searched for again with spin–orbit coupling, so its gap with that may be too wide."]}, "run_times": {"this_property": ["HSE06 single point with band energies (24 atoms, 12 k-points, bands at 8 k-points, spin-polarised): 6.4 min on 32 vCPUs (AMD EPYC).", "PBEsol+U single point (24 atoms, 4 k-points, spin-polarised): 15 s on 4 vCPUs (AMD EPYC).", "HSE06 single point (24 atoms, 12 k-points, spin-polarised): 14 min on 16 vCPUs (Intel Xeon).", "r²SCAN+rVV10 single point with independent-particle optics, 2 runs (24 atoms, 72 k-points, spin-polarised): 6.0 min (1 k-point for the optics, 90 empty bands) and 63 min (156 empty bands, k·p interpolation between the k-points) on 16 vCPUs.", "Together these used 26 vCPU-hours."]}}